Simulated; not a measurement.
{"material": "amorphous SiO₂/largely crystalline HfO₂ with an oxide layer of 75% Y and 25% Mg", "family": "dipole layers between amorphous silica and largely crystalline hafnia", "design": {"dopant": "Mg", "codopant": "Y", "share": 75}, "added_cations_1e14_per_cm2": {"Mg": 1.81, "Y": 5.44}, "method": "Learned potentials made this structure. NEP89 quenched the two films, and PET-MAD relaxed them, and then, with every mass set to 25 u, melted the middle of the stack at 5000 K, held it at 3200 K for 4.5 ps, cooled it to 1400 K in 9 ps and then to 100 K, and relaxed it. r²SCAN at 500 eV (PAW, Γ point, dipole correction) then relaxed it for up to 12 steps, towards 0.12 eV/Å. Atoms tagged 0 stayed where the potentials put them, and those tagged 2 moved as one body. The undoped stacks' and crystalline oxides' values were calculated beforehand in the DFT code, with the same PAW files. A threshold shift is the vacuum step of a blank, which is the same stack with a layer of HfO₂, less this stack's.", "check_against_measurements": "This method missed its check: for six elements, differences between mean shifts were 0.32 V off, where 0.25 was allowed and predicting no change gives 0.44. That supports a large change's direction, and not its size. The other quantities are unchecked. Measured with Y alone, in other stacks: −0.14 V for 0.1 nm of its oxide, and −0.22 V for 0.7 nm (Zheng et al., IEEE Transactions on Electron Devices, 2022).", "limits": "There is no silicon channel, gate metal or fixed charge, and the layer was put at the interface by hand. The potentials have no explicit long-range electrostatics. PET-MAD's energies favour large dipoles more than r²SCAN's do, so it probably exaggerates differences between layers. The slab's free faces can set its gap. The melt's height is fixed by an assumed volume for each oxide, which the added thickness mostly repeats.", "note": "This is one small glass. Its step scatters from glass to glass by 0.6 to 1.2 V, depending on the layer, so only the mean of many is a prediction. A state's shares are as the DFT code divides it among the atoms, and another division would give other shares.", "zero_of_the_shifts": "The blank only adds HfO₂ to HfO₂, which should shift nothing, yet its vacuum step lies 0.26 ± 0.05 V from that of the stack with no layer, for an unknown cause. So the zero of these shifts is unsure by about that much, and those from the blank were mostly more negative than the measured ones.", "threshold_shift_of_all_cells_V": {"mean": -0.417, "standard_error": 0.074, "cells": 127, "mean_from_the_stack_with_no_layer": -0.151}, "r2SCAN": {"vacuum_step_hafnia_less_silica_eV": -0.046, "slab_gap_eV": 3.239, "highest_filled_state_shares": {"O": 0.95, "Si": 0.0, "Hf": 0.05, "Y": 0.0, "Mg": 0.0}, "lowest_empty_state_shares": {"O": 0.54, "Si": 0.43, "Hf": 0.0, "Y": 0.02, "Mg": 0.0}, "threshold_shift_V": -0.75, "largest_force_left_eV_per_angstrom": 0.102, "dopants": {"Mg": {"effective_coordination_number": 4.06, "oxygen_bond_angstrom": 2.049, "share_of_its_oxygens_on_Si": 0.44, "share_of_its_oxygens_on_Hf": 0.44}, "Y": {"effective_coordination_number": 5.21, "oxygen_bond_angstrom": 2.229, "share_of_its_oxygens_on_Si": 0.38, "share_of_its_oxygens_on_Hf": 0.65}}, "Si_O_Si_bridges": 41, "oxygens_on_one_Si": 13, "O_O_bonds": 0}, "structure_from_the_learned_potentials": {"cell_angstrom": [10.5, 10.5, 29.0], "elements": "O Si O O Si O O O Si O O O Si Si O O Si O O Si Si Si O O O O O O O Si Si O O Si O Si Si O Si O O O O O O O Si O O Si O Si O Si O Si O O O Si O O O Si O O Si Si O O O O O O Hf O O Hf O Hf O Hf O O Hf O O O O O O Hf O O Hf Hf O O Hf O Hf O O O O O O Hf Hf Hf O Hf O Hf Hf O Hf O O O O Hf O O O Hf Hf O O Hf O O O Hf O O Hf O O O Hf O O O O O Y O O O Y O O Y Mg Y O O O O Mg Y Y", "tags": "1110100111100111100000000110110111001101000010001111101001101001000010112221222212112121221121211111221121111122211211221122122112221211122212211111111111111111111", "positions_angstrom": [[1.535, 7.369, 17.771], [7.166, 0.656, 14.738], [5.907, 6.077, 9.297], [5.727, 4.44, 7.464], [5.971, 8.328, 11.154], [9.86, 3.636, 6.065], [4.069, 10.345, 7.803], [8.282, 5.858, 13.318], [1.214, 1.334, 15.1], [6.851, 3.797, 9.788], [7.367, 7.91, 10.436], [3.89, 1.062, 5.461], [5.192, 7.603, 6.249], [6.029, 0.984, 10.932], [0.798, 6.393, 10.758], [3.123, 5.91, 9.396], [1.568, 6.238, 9.435], [2.062, 2.992, 5.813], [9.553, 6.292, 6.223], [6.739, 4.906, 8.622], [4.602, 10.347, 6.258], [10.162, 10.208, 6.691], [0.714, 2.523, 8.001], [4.682, 3.587, 5.377], [3.867, 2.398, 7.719], [6.323, 3.92, 13.028], [0.588, 1.347, 10.463], [0.279, 1.008, 5.893], [9.038, 2.476, 9.313], [8.525, 8.701, 9.586], [3.622, 2.554, 6.1], [3.816, 3.134, 13.709], [5.014, 1.907, 11.804], [7.935, 4.276, 13.082], [6.201, 0.14, 6.426], [4.479, 6.776, 9.092], [5.297, 2.69, 13.205], [2.251, 3.06, 11.583], [4.22, 1.172, 8.745], [3.099, 1.156, 9.872], [7.399, 4.626, 5.489], [4.439, 8.884, 5.551], [8.222, 4.952, 7.936], [5.248, 6.187, 5.454], [5.683, 1.225, 9.376], [1.017, 6.368, 7.93], [5.783, 4.693, 5.872], [9.318, 7.638, 8.558], [1.09, 7.222, 14.618], [2.264, 3.436, 13.178], [6.031, 7.715, 12.644], [2.122, 1.475, 11.113], [2.719, 1.221, 15.693], [8.778, 4.847, 6.389], [5.889, 9.949, 11.35], [7.301, 9.563, 6.928], [8.658, 9.953, 6.15], [1.781, 4.894, 13.623], [5.74, 1.433, 14.169], [10.303, 7.266, 7.314], [7.505, 1.593, 11.164], [10.142, 0.188, 8.245], [4.367, 7.405, 7.619], [8.041, 2.96, 10.474], [7.586, 9.566, 8.531], [0.325, 8.695, 6.66], [10.347, 1.604, 9.012], [0.586, 2.57, 6.385], [0.111, 1.891, 16.111], [6.732, 8.081, 6.526], [9.442, 9.456, 10.64], [4.631, 7.899, 10.279], [8.746, 9.253, 21.609], [5.246, 6.53, 21.808], [1.747, 8.005, 23.194], [0.768, 10.341, 14.6], [3.488, 1.609, 23.618], [10.493, 0.168, 22.088], [5.239, 4.001, 21.612], [10.493, 5.417, 22.095], [5.324, 7.649, 17.964], [5.248, 8.004, 23.198], [10.473, 4.831, 19.686], [2.328, 0.458, 12.326], [6.994, 0.166, 22.095], [6.989, 7.822, 19.726], [6.992, 1.606, 23.623], [8.529, 10.112, 18.015], [10.496, 9.3, 23.561], [1.744, 6.53, 21.806], [3.443, 7.84, 19.571], [8.518, 3.795, 19.556], [1.743, 1.281, 21.802], [6.727, 9.557, 14.919], [8.74, 2.753, 23.199], [1.67, 8.851, 19.484], [3.55, 10.353, 19.894], [3.541, 5.198, 19.973], [6.997, 1.123, 18.199], [5.285, 5.138, 17.978], [1.741, 2.752, 23.195], [6.999, 9.3, 23.571], [1.375, 2.216, 18.58], [6.935, 2.584, 19.796], [3.496, 6.86, 23.618], [6.83, 10.416, 19.933], [8.333, 0.62, 13.65], [5.236, 3.7, 19.432], [7.478, 7.69, 13.982], [3.576, 6.376, 18.131], [10.493, 1.605, 23.619], [3.494, 5.417, 22.093], [8.745, 6.531, 21.807], [5.246, 8.548, 16.108], [1.955, 3.844, 19.454], [8.743, 1.283, 21.806], [10.386, 6.212, 18.061], [0.006, 10.274, 19.976], [3.498, 9.302, 23.569], [10.497, 6.858, 23.622], [9.28, 8.287, 13.357], [8.756, 8.84, 19.517], [5.251, 9.251, 21.613], [5.244, 1.279, 21.809], [7.006, 5.182, 19.956], [8.747, 8.004, 23.196], [6.993, 5.416, 22.096], [10.487, 7.706, 19.744], [3.569, 2.664, 19.706], [3.493, 0.167, 22.092], [6.984, 4.048, 23.572], [1.75, 9.252, 21.608], [1.742, 9.964, 17.772], [5.24, 2.754, 23.197], [8.776, 7.392, 17.907], [0.006, 5.22, 16.325], [5.213, 9.072, 19.506], [8.735, 4.003, 21.614], [6.998, 6.856, 23.623], [1.741, 4.001, 21.612], [6.963, 6.408, 18.211], [10.486, 4.048, 23.569], [3.489, 4.052, 23.57], [5.339, 10.1, 17.63], [8.603, 3.455, 14.23], [3.887, 9.364, 14.929], [1.954, 8.736, 15.796], [8.658, 3.906, 11.636], [7.485, 1.397, 16.137], [5.339, 2.276, 17.898], [3.389, 1.18, 18.03], [6.711, 7.106, 15.748], [8.848, 2.311, 18.244], [10.406, 0.77, 18.0], [1.827, 5.626, 15.59], [9.968, 10.256, 12.659], [2.268, 4.847, 17.704], [3.6, 7.091, 16.188], [8.361, 4.868, 17.843], [1.226, 2.385, 13.853], [3.61, 0.491, 13.957], [0.074, 6.426, 13.025], [9.135, 3.458, 16.228]]}, "structure_after_r2SCAN": {"cell_angstrom": [10.5, 10.5, 29.0], "elements": "O Si O O Si O O O Si O O O Si Si O O Si O O Si Si Si O O O O O O O Si Si O O Si O Si Si O Si O O O O O O O Si O O Si O Si O Si O Si O O O Si O O O Si O O Si Si O O O O O O Hf O O Hf O Hf O Hf O O Hf O O O O O O Hf O O Hf Hf O O Hf O Hf O O O O O O Hf Hf Hf O Hf O Hf Hf O Hf O O O O Hf O O O Hf Hf O O Hf O O O Hf O O Hf O O O Hf O O O O O Y O O O Y O O Y Mg Y O O O O Mg Y Y", "tags": "1110100111100111100000000110110111001101000010001111101001101001000010112221222212112121221121211111221121111122211211221122122112221211122212211111111111111111111", "positions_angstrom": [[1.248, 7.032, 17.674], [6.879, 0.414, 14.696], [5.901, 6.068, 9.299], [5.727, 4.44, 7.464], [5.944, 8.304, 11.128], [9.86, 3.636, 6.065], [4.069, 10.345, 7.803], [8.114, 5.679, 13.408], [1.049, 1.112, 14.997], [6.825, 3.759, 9.748], [7.334, 7.874, 10.401], [3.89, 1.062, 5.461], [5.192, 7.603, 6.249], [6.028, 0.953, 10.912], [0.739, 6.225, 10.729], [3.123, 5.912, 9.394], [1.556, 6.165, 9.432], [2.062, 2.992, 5.813], [9.553, 6.292, 6.223], [6.739, 4.906, 8.622], [4.602, 10.347, 6.258], [10.162, 10.208, 6.691], [0.714, 2.523, 8.001], [4.682, 3.587, 5.377], [3.867, 2.398, 7.719], [6.2, 3.766, 13.111], [0.578, 1.281, 10.436], [0.279, 1.008, 5.893], [9.055, 2.501, 9.311], [8.495, 8.667, 9.57], [3.622, 2.554, 6.1], [3.667, 3.032, 13.685], [4.998, 1.896, 11.728], [7.808, 4.108, 13.11], [6.201, 0.14, 6.426], [4.479, 6.776, 9.092], [5.135, 2.557, 13.203], [2.163, 2.982, 11.551], [4.22, 1.172, 8.745], [3.08, 1.138, 9.838], [7.399, 4.626, 5.489], [4.439, 8.884, 5.551], [8.222, 4.952, 7.936], [5.248, 6.187, 5.454], [5.692, 1.189, 9.349], [1.017, 6.368, 7.93], [5.783, 4.693, 5.872], [9.318, 7.638, 8.558], [0.772, 6.98, 14.611], [2.117, 3.296, 13.151], [5.94, 7.609, 12.575], [2.104, 1.396, 11.094], [2.53, 0.988, 15.629], [8.778, 4.847, 6.389], [5.903, 9.92, 11.343], [7.301, 9.563, 6.928], [8.658, 9.953, 6.15], [1.578, 4.733, 13.579], [5.472, 1.216, 14.118], [10.303, 7.266, 7.314], [7.514, 1.549, 11.12], [10.142, 0.188, 8.245], [4.367, 7.405, 7.619], [8.015, 2.937, 10.452], [7.586, 9.566, 8.531], [0.325, 8.695, 6.66], [10.347, 1.604, 9.012], [0.586, 2.57, 6.385], [-0.12, 1.559, 15.99], [6.732, 8.081, 6.526], [9.417, 9.413, 10.612], [4.609, 7.925, 10.238], [8.457, 8.862, 21.501], [4.958, 6.139, 21.7], [1.458, 7.614, 23.086], [0.643, 10.128, 14.426], [3.199, 1.218, 23.51], [10.204, -0.223, 21.98], [4.951, 3.61, 21.504], [10.204, 5.026, 21.987], [5.034, 7.297, 17.884], [4.96, 7.613, 23.09], [10.191, 4.479, 19.589], [2.414, 0.395, 12.283], [6.705, -0.225, 21.987], [6.706, 7.461, 19.636], [6.703, 1.215, 23.515], [8.245, 9.773, 17.883], [10.208, 8.909, 23.453], [1.455, 6.139, 21.698], [3.151, 7.479, 19.481], [8.24, 3.447, 19.459], [1.454, 0.89, 21.694], [6.464, 9.324, 14.903], [8.452, 2.362, 23.091], [1.38, 8.492, 19.38], [3.261, 9.984, 19.792], [3.259, 4.839, 19.857], [6.729, 0.792, 18.127], [5.007, 4.792, 17.862], [1.452, 2.361, 23.087], [6.711, 8.909, 23.463], [1.094, 1.871, 18.47], [6.662, 2.224, 19.692], [3.207, 6.469, 23.51], [6.567, 10.043, 19.826], [8.015, 0.389, 13.582], [4.955, 3.344, 19.324], [7.308, 7.523, 13.982], [3.3, 6.023, 18.046], [10.204, 1.214, 23.511], [3.205, 5.026, 21.985], [8.456, 6.14, 21.699], [4.975, 8.227, 16.05], [1.666, 3.494, 19.342], [8.454, 0.892, 21.698], [10.085, 5.891, 17.988], [-0.285, 9.907, 19.847], [3.21, 8.912, 23.461], [10.209, 6.467, 23.514], [9.076, 8.116, 13.291], [8.461, 8.504, 19.403], [4.963, 8.86, 21.505], [4.955, 0.888, 21.701], [6.71, 4.813, 19.849], [8.458, 7.613, 23.088], [6.704, 5.025, 21.988], [10.191, 7.347, 19.645], [3.284, 2.315, 19.602], [3.204, -0.224, 21.984], [6.695, 3.658, 23.464], [1.461, 8.86, 21.5], [1.476, 9.631, 17.663], [4.952, 2.363, 23.089], [8.476, 7.066, 17.803], [-0.266, 4.913, 16.249], [4.923, 8.714, 19.417], [8.446, 3.612, 21.506], [6.709, 6.465, 23.515], [1.452, 3.61, 21.504], [6.677, 6.062, 18.128], [10.197, 3.657, 23.461], [3.2, 3.66, 23.462], [5.059, 9.764, 17.551], [8.531, 3.171, 14.126], [3.656, 9.082, 14.859], [1.722, 8.47, 15.713], [8.554, 3.898, 11.634], [7.229, 1.168, 16.07], [5.067, 1.932, 17.805], [3.12, 0.838, 17.95], [6.455, 6.84, 15.674], [8.608, 1.965, 18.17], [10.139, 0.42, 17.88], [1.552, 5.378, 15.563], [9.713, 10.099, 12.661], [1.997, 4.504, 17.591], [3.318, 6.798, 16.102], [8.088, 4.533, 17.751], [1.086, 2.215, 13.796], [3.498, 0.258, 13.964], [-0.128, 6.219, 12.964], [8.914, 3.143, 16.162]]}, "run_times": ["melt and quench of 2 cells with the learned potential PET-MAD, 64 runs (163 atoms): 2,088 to 6,359 s each on 4 vCPUs (AMD EPYC, Intel Xeon).", "r²SCAN relaxation, 127 runs (163 atoms): 118 to 863 s each on 16 vCPUs (AMD EPYC, Intel Xeon).", "HSE06 single point, 4 runs (163 atoms): 732 to 803 s each on 16 vCPUs (AMD EPYC, Intel Xeon)."]}